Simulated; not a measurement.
{"formula": "Ag6ZnSn", "space_group": "Amm2", "property": "relaxed structure and formation energy", "method": {"name": "r²SCAN", "program": "dft", "known_error": "On alloys and other crystals with few anions or none in our tests, it missed measured formation enthalpies by 0.05 eV per atom and volumes by 1.5% on average. Its competing phases and elements may have used any of our builds. Put on one zero, their energies agreed within 0.13 meV per atom in nine of ten, but about one magnetic run in fifty ended in another state."}, "notes": ["A learned potential took the relaxation's first steps, and DFT finished it. No distortion of lower symmetry was looked for, except any that an order of spins or orbitals brings, so the crystal may be unstable against one.", "The values with spin–orbit coupling rest on a further run, with no atom moved. All the others leave it out.", "The hull is built from a list of measured and predicted phases of these elements, in the same method. Most of those were relaxed by a learned potential and then loosely by DFT, which in a few left the potential's cell as it was.", "In our tests the cohesive energies of 22 transition metals missed by 0.4 eV per atom on average, and a compound carries its elements' errors in proportion.", "The states at the Fermi level are averaged over about 0.1 eV.", "A label such as Ag1 counts that element's sites, in the structure's order.", "The formation energy is relative to fcc Ag, hcp Zn and grey Sn.", "Our list of phases has no other structure of this formula, so none was compared.", "r²SCAN puts grey tin, the reference for Sn, about 0.1 eV per atom too far below white tin, the metal (against the real difference in Mehl et al., arXiv:2010.07168). So a metal's formation energy can be about 0.1 eV too high for each Sn atom, as our fit to measured intermetallics also finds, with a wide scatter. That changes its energy above the hull only where elemental Sn is a competing phase."], "structure": {"cell": {"a": 4.216, "b": 8.153, "c": 8.229}, "sites": [["Ag", "2a", 0, 0, 0], ["Ag", "2b", 0.5, 0, 0.2457], ["Ag", "4d", 0, 0.245, 0.2475], ["Ag", "4e", 0.5, 0.2427, 0.4979], ["Zn", "2a", 0, 0, 0.48], ["Sn", "2b", 0.5, 0, 0.7489]], "relaxed_in": "r²SCAN", "before_relaxation": {"source": "a calculated one from the Alexandria database", "space_group": "Amm2", "cell": {"a": 4.214, "b": 8.372, "c": 8.282}, "sites": [["Ag", "2a", 0, 0, 0], ["Ag", "2b", 0.5, 0, 0.2474], ["Ag", "4d", 0, 0.2465, 0.2477], ["Ag", "4e", 0.5, 0.2435, 0.4983], ["Zn", "2a", 0, 0, 0.4818], ["Sn", "2b", 0.5, 0, 0.7481]]}}, "values": {"formation_energy_eV_per_atom": 0.027, "energy_above_hull_meV_per_atom": 41, "cohesive_energy_eV_per_atom": 2.72, "band_gap_eV": 0.0, "states_at_fermi_level_per_eV_per_atom": 0.27, "unenhanced_sommerfeld_coefficient_mJ_per_K2_per_mol_of_atoms": 0.65, "density_g_per_cm3": 9.76, "volume_Å3_per_atom": 17.68, "magnetic_order": "none", "formation_energy_with_spin_orbit_eV_per_atom": 0.027, "band_gap_with_spin_orbit_eV": 0.0, "states_at_fermi_level_with_spin_orbit_per_eV_per_atom": 0.28, "dimensions_of_bonding": 3, "is_polar": true, "nearest_neighbours_Å": {"Ag–Zn": 2.77, "Ag–Ag": 2.85, "Ag–Sn": 2.86}, "neighbours": {"Ag1": "10 Ag at 2.85 to 2.97 Å and 2 Sn at 2.95 Å [cuboctahedron]", "Ag2": "2 Zn at 2.86 Å and 10 Ag at 2.87 to 2.93 Å [cuboctahedron]", "Ag3": "2 Zn at 2.77 and 3.03 Å, 8 Ag at 2.85 to 2.95 Å and 2 Sn at 2.96 Å [cuboctahedron]", "Ag4": "2 Sn at 2.86 and 2.93 Å, 8 Ag at 2.87 to 2.97 Å and 2 Zn at 2.89 Å [cuboctahedron]", "Zn": "10 Ag at 2.77 to 3.03 Å and 2 Sn at 3.06 Å [cuboctahedron]", "Sn": "10 Ag at 2.86 to 2.96 Å and 2 Zn at 3.06 Å [cuboctahedron]"}, "lowest_mixture_of_other_formulas": [{"formula": "Ag", "share_of_atoms": 0.5}, {"formula": "Ag2Zn", "space_group": "P-62m", "share_of_atoms": 0.375, "formation_energy_eV_per_atom": -0.038, "structure_is_from": "Alexandria"}, {"formula": "Sn", "share_of_atoms": 0.125}], "energy_above_that_mixture_meV_per_atom": 41}, "notes_on_the_results": {"notes": ["The relaxed crystal is itself among the listed phases, one from Alexandria.", "No lower state came from starting with parallel spins."]}, "run_times": {"relaxation_and_ground_state": ["The learned potential PET-MAD, first guess at the structure, which DFT may not use (8 atoms): 14 s on 4 vCPUs (AMD EPYC).", "r²SCAN single point, 5 runs (8 atoms): from 18 s (216 k-points, light settings) to 29 s (216 k-points, spin-polarised, light settings) on 4 vCPUs (Intel Xeon), summing to 1.9 min.", "r²SCAN relaxation (8 atoms, 300 k-points, 8 steps): 1.7 min on 4 vCPUs (Intel Xeon Platinum 8124M).", "r²SCAN single point with band energies (8 atoms, 300 k-points, bands at 240 k-points): 1.7 min on 4 vCPUs (Intel Xeon Platinum 8175M).", "r²SCAN single point with density of states (8 atoms, 128 k-points, 1,024-point k-mesh for the density of states): 20 s on 4 vCPUs (AMD EPYC 9R45).", "r²SCAN+SOC single point with density of states (8 atoms, 128 k-points, 1,024-point k-mesh for the density of states): 72 s on 4 vCPUs (AMD EPYC 9R45).", "Together these used 29 vCPU-minutes."]}}